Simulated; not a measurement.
{"formula": "LaNiSb", "space_group": "P6_3/mmc", "property": "orbital make-up of the electronic states", "method": {"name": "r²SCAN, with Löwdin's projections of the states", "program": "our DFT code", "known_error": "In our tests on 61 crystals, our DFT code and VASP agreed within 0.05 eV on a centre and 1 point on a share nine times in ten, but another choice of orbitals often changes a share by 10 to 60% of itself, and typically moves a centre by 0.1 eV, or by 0.3 for an early metal's d and 0.7 for a metal's p."}, "notes": ["Our DFT code projects the states on free atoms' orbitals, made orthogonal by Löwdin's method, and our own script averages over energy, so counts and shares are approximate.", "A shell's centre is the mean energy of the middle 80% of its filled states, over all its element's atoms, and its marks are the means around their 10% and 90% points. Its count includes its share of the bonds, so a formally empty shell has one too.", "Energies are from the Fermi level, and states are counted down to −12 eV, or −17 for La 5d, Sb 5s and Sb 5p. A shell may have gaps between its marks, so its centre is a mean and needn't be a level. Weight in a distant band can pull a mark far out, and the centre too.", "Densities of states are of both spins, and are converged to about 5%, except beside narrow peaks and in dips. Those at the Fermi level are averaged over about 0.1 eV, so beside a steep edge they take in its tail.", "The rest of the states lies in shells that aren't named, such as most elements' outer s, or in no orbital, as between the atoms. Most metals' empty p shells aren't projected on, so their neighbours' counts and shares take in part of that weight.", "The d shell of La is wide enough to take in part of the neighbours' states, so its weight in the filled states and at the Fermi level can be too high.", "The f shell of La is empty in the free atom, so its count is mixed in from other states, and its weight in the filled states and at the Fermi level depends much on the projection.", "These states are calculated without spin–orbit coupling, which would split Sb 5p."], "values": {"filled_shells": {"La 5d": {"electrons_per_atom": 2.1, "centre_eV": -2.5, "lower_mark_eV": null, "upper_mark_eV": -0.6}, "La 4f": {"electrons_per_atom": 0.2, "centre_eV": -1.64, "lower_mark_eV": -4.2, "upper_mark_eV": -0.5}, "Ni 3d": {"electrons_per_atom": 9.0, "centre_eV": -1.54, "lower_mark_eV": -2.8, "upper_mark_eV": -0.8}, "Sb 5s": {"electrons_per_atom": 1.5, "centre_eV": -9.78, "lower_mark_eV": -10.2, "upper_mark_eV": -8.1}, "Sb 5p": {"electrons_per_atom": 3.7, "centre_eV": -3.08, "lower_mark_eV": -4.7, "upper_mark_eV": -0.9}}, "states_at_the_fermi_level_per_eV_per_atom": 0.34, "mean_states_per_eV_per_atom_in_ranges_from_the_fermi_level": {"−1.5 to 0 eV": 1.32, "−0.3 to 0 eV": 0.26, "0 to 0.3 eV": 0.67, "0 to 1.5 eV": 0.48}, "shares_at_the_fermi_level_percent": {"La 5d": 52, "Ni 3d": 20, "Sb 5p": 12, "La 4f": 4, "the rest": 12}, "states_at_the_fermi_level_per_eV_per_atom_of_its_element": {"La 5d": 0.53, "La 4f": 0.039, "Ni 3d": 0.2, "Sb 5s": 0.002, "Sb 5p": 0.12}}, "structure": {"cell": {"a": 4.396, "c": 8.54}, "sites": [["La", "2a", 0, 0, 0], ["Ni", "2c", "1/3", "2/3", 0.25], ["Sb", "2d", "1/3", "2/3", 0.75]], "relaxed_in": "r²SCAN", "starting_structure": "a calculated one from the Materials Project"}, "ground_state": {"method": "r²SCAN", "program": "our DFT code", "energy_above_hull_meV_per_atom": 55, "magnetic_order": "none"}, "notes_on_the_results": {"notes": ["Part of La 5d lies far down, among the s bands, which pull its lower mark down to −7.3 eV, so that isn't given as a value.", "Within 1.5 eV of the Fermi level the density of states, per eV and atom and averaged over about 0.1 eV, is highest (3.91) at the lower end of that range. Within 1.5 eV of the Fermi level it is lowest (0.16) at +1.20 eV."]}, "run_times": {"this_property": ["Our DFT code, r²SCAN single point with density of states (6 atoms, 324 k-points, 2,312-point k-mesh for the density of states): 28 s on 4 vCPUs (AMD EPYC)."]}}